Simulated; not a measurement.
{"formula": "K6SnF12", "space_group": "R-3", "property": "Bader charges", "method": {"name": "r²SCAN, with Bader's analysis of the density", "program": "our DFT code", "known_error": "In our tests on over 100 crystals, our DFT code's and VASP's mean charges of an element differed by 0.01 e in the median, and by about 0.3 e at most, in perchlorates, where our DFT code's match a calculation with all the electrons."}, "notes": ["Sites are numbered by element in the order of the structure's list, and are given only where an element's atoms differ by 0.05 e or more.", "A Bader charge is not an oxidation state: in a salt it's usually smaller, and in an alloy it also counts how the atoms share the space.", "Our own script averages the atoms' charges, and gives any maximum of the density on a bond between two like atoms of a non-metal or metalloid to those atoms.", "Electrons between the atoms, as in an electride, count as an atom's unless the density has a maximum there.", "The values leave out spin–orbit coupling.", "The remaining notes are on the crystal's structure and ground state.", "r²SCAN can give a metal moments that are too large, or that the real one lacks, and can choose the wrong order."], "caution": "The crystal's structure or ground state is in some doubt; see the notes after the results.", "values": {"mean_charges_e": {"K": 0.9, "Sn": 2.82, "F": -0.69}, "charges_of_unlike_sites_e": {"F1": -0.78, "F2": -0.6}, "mean_basin_volumes_Å3": {"K": 19.6, "Sn": 9.4, "F": 17.7}}, "structure": {"cell": {"a": 11.016, "c": 10.381}, "sites": [["K", "18f", 0.0722, 0.2634, 0.6505], ["Sn", "3a", 0, 0, 0], ["F", "18f", 0.0459, 0.1674, 0.8948], ["F", "18f", 0.0708, 0.2521, 0.3961]], "relaxed_in": "r²SCAN", "starting_structure": "a calculated one from the Alexandria database"}, "ground_state": {"method": "r²SCAN", "program": "our DFT code", "energy_above_hull_meV_per_atom": 54, "magnetic_order": "ferromagnetic", "kind_of_order_is_decided_in_this_method": false}, "notes_on_the_results": {"notes": ["The basins leave out 7% of the cell, where the density is under 0.001 electrons per bohr³.", "The remaining notes are on the crystal's structure and ground state.", "The magnetic order is undecided, since the lowest states are too close to rank with confidence.", "The ground state's Fermi level lies less than 0.1 eV above a gap of about 1.1 eV, with 1 electron between them for every 19 atoms, and less than 0.1 eV below a gap of about 4.6 eV, with 2 holes between them for every 19 atoms. The crystal's carriers and moments are those of holes in its anions' p bands. A functional without exact exchange spreads such holes too far, and so can a hybrid on the same symmetric structure. A real crystal would probably trap them, on single anions or in bonds between two, and not be a magnetic metal."]}, "run_times": {"this_property": ["Our DFT code, r²SCAN single point with Bader charges (19 atoms, 324 k-points, spin-polarised): 51 s on 16 vCPUs (Intel Xeon)."]}}